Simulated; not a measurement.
{"formula": "Mg5Ga5Sn", "space_group": "P-6m2", "property": "electric field gradients and quadrupole couplings", "method": {"name": "r²SCAN", "program": "dft", "known_error": "In our tests on 74 crystals, 83 quadrupole couplings of various elements lay typically 10% from the measured ones, and within 25% four times in five, though small ones can be far off."}, "notes": ["The gradients are for atoms at rest. Vzz is the tensor's principal value of largest size. A coupling is the size of eQVzz/h, for the isotope's tabulated quadrupole moment Q (Stone, IAEA, INDC(NDS)-0833, 2021). A site's number counts its element's sites in the structure's order.", "Spin–orbit coupling is left out, which can move the gradients at and beside Sn. In our tests it moved some heavy elements' by next to nothing, and Bi's in Bi₂Se₃ by over half."], "caution": "Some of these results are doubtful; see the notes after them.", "structure": {"cell": {"a": 5.163, "c": 9.644}, "sites": [["Mg", "1a", 0, 0, 0], ["Mg", "2h", "1/3", "2/3", 0.3256], ["Mg", "2i", "2/3", "1/3", 0.1715], ["Ga", "2g", 0, 0, 0.2743], ["Ga", "3k", 0.829, 0.171, 0.5], ["Sn", "1c", "1/3", "2/3", 0]], "relaxed_in": "r²SCAN", "starting_structure": "a guess, made by putting other elements into another crystal's structure, and relaxing or resizing it with learned potentials"}, "values": {"sites": {"Mg1": {"Vzz_1e21_V_per_m2": -1.24, "asymmetry": 0.0, "isotope": "25Mg", "quadrupole_coupling_size_MHz": 5.98, "highest_NQR_line_MHz": 1.79}, "Mg2": {"Vzz_1e21_V_per_m2": 0.05, "asymmetry": 0.0, "isotope": "25Mg", "quadrupole_coupling_size_MHz": 0.236, "highest_NQR_line_MHz": 0.071}, "Mg3": {"Vzz_1e21_V_per_m2": 0.12, "asymmetry": 0.0, "isotope": "25Mg", "quadrupole_coupling_size_MHz": 0.559, "highest_NQR_line_MHz": 0.168}, "Ga1": {"Vzz_1e21_V_per_m2": -2.18, "asymmetry": 0.0, "Vzz_axis": "along c (towards a neighbouring Mg)", "isotope": "69Ga", "quadrupole_coupling_size_MHz": 9.02, "highest_NQR_line_MHz": 4.51}, "Ga2": {"Vzz_1e21_V_per_m2": 1.28, "asymmetry": 0.18, "Vzz_axis": "along c", "isotope": "69Ga", "quadrupole_coupling_size_MHz": 5.3, "highest_NQR_line_MHz": 2.67}, "Sn": {"Vzz_1e21_V_per_m2": 1.95, "asymmetry": 0.0}}}, "ground_state": {"method": "r²SCAN", "program": "dft", "energy_above_hull_meV_per_atom": 136, "magnetic_order": "none"}, "notes_on_the_results": {"notes": ["At Ga2, a coarser mesh of k-points changes the gradient by 6%.", "By Löwdin's projections, Ga1's p orbital along the axis of Vzz holds 0.92 electrons, and the two across it 0.99 each on average; Ga2's p orbital along the axis of Vzz holds 0.84 electrons, and the two across it 0.81 each on average. These counts move charge from anions to cations, so they compare only between sites with like neighbours, and to about 0.03 electron. In our tests an imbalance of under 0.2 electron followed the gradient poorly.", "At Mg1, Mg2, Mg3 and Sn, a coarser mesh of k-points may change the gradient by up to a quarter, or by 0.04 × 10²¹ V/m² where it is small."]}, "run_times": {"this_property": ["r²SCAN single point with electric field gradients (11 atoms, 1,029 k-points): 10 s on 16 vCPUs (AMD EPYC).", "r²SCAN single point with electric field gradients (11 atoms, 500 k-points): 31 s on 4 vCPUs (Intel Xeon).", "r²SCAN single point (11 atoms, 600 k-points): 78 s on 4 vCPUs (Intel Xeon).", "Together these used 9.9 vCPU-minutes."]}}